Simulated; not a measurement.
{"formula": "K3Mg2F7", "space_group": "I4/mmm", "property": "electric field gradients and quadrupole couplings", "method": {"name": "r²SCAN", "program": "dft", "known_error": "In our tests on 74 crystals, 83 quadrupole couplings of various elements lay typically 10% from the measured ones, and within 25% four times in five, though small ones can be far off."}, "notes": ["The gradients are for atoms at rest. Vzz is the tensor's principal value of largest size. A coupling is the size of eQVzz/h, for the isotope's tabulated quadrupole moment Q (Stone, IAEA, INDC(NDS)-0833, 2021). A site's number counts its element's sites in the structure's order.", "The remaining notes are on the crystal's structure and ground state.", "The gap of a halide in r²SCAN is typically 25 to 35% too narrow, by our tests."], "values": {"sites": {"K1": {"Vzz_1e21_V_per_m2": 0.148, "asymmetry": 0.0, "isotope": "39K", "quadrupole_coupling_size_MHz": 0.215, "highest_NQR_line_MHz": 0.108}, "K2": {"Vzz_1e21_V_per_m2": -0.74, "asymmetry": 0.0, "isotope": "39K", "quadrupole_coupling_size_MHz": 1.08, "highest_NQR_line_MHz": 0.54}, "Mg": {"Vzz_1e21_V_per_m2": -0.124, "asymmetry": 0.0, "Vzz_axis": "along c (towards a neighbouring F)", "isotope": "25Mg", "quadrupole_coupling_size_MHz": 0.594, "highest_NQR_line_MHz": 0.178}, "F1": {"Vzz_1e21_V_per_m2": 4.53, "asymmetry": 0.0}, "F2": {"Vzz_1e21_V_per_m2": 1.9, "asymmetry": 0.0}, "F3": {"Vzz_1e21_V_per_m2": 4.35, "asymmetry": 0.04}}}, "structure": {"cell": {"a": 3.971, "c": 21.065}, "sites": [["K", "2a", 0, 0, 0], ["K", "4e", 0, 0, 0.186], ["Mg", "4e", 0, 0, 0.4049], ["F", "2b", 0, 0, 0.5], ["F", "4e", 0, 0, 0.3105], ["F", "8g", 0, 0.5, 0.0943]], "relaxed_in": "r²SCAN", "starting_structure": "a calculated one, made by putting other elements into a structure from the Materials Project or the Crystallography Open Database and relaxing it with the learned potential PET-OMat"}, "ground_state": {"method": "r²SCAN", "program": "dft", "energy_above_hull_meV_per_atom": 0, "magnetic_order": "none"}, "run_times": {"this_property": ["r²SCAN single point with electric field gradients (12 atoms, 256 k-points): 16 s on 4 vCPUs (Intel Xeon)."]}}